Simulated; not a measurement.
{"formula": "Sr2Sb2O2S3", "space_group": "C2/m", "property": "infrared spectrum", "method": {"name": "r²SCAN, from the harmonic vibrations at Γ and the Born charges", "program": "dft", "known_error": "In our tests of r²SCAN on 200 measured infrared and Raman lines of 41 crystals, half of the frequencies were within 1.6% and nine in ten within 7%, soft ones worst, but no intensity was compared with a measurement."}, "notes": ["By symmetry, the optical modes are 8Ag + 4Bg, seen in Raman spectra alone; and 4Au + 8Bu, seen in infrared spectra alone.", "Only a few kinds of bond are examined in naming a mode's motion, so it may also stretch others.", "The lines are at their harmonic, transverse frequencies, and a negative one is imaginary. Stability away from Γ wasn't calculated. Intensities are areas, averaged over directions and for a mole of the formula as it's written. A relative one has the largest as 100, and is null where symmetry forbids the line. Brackets give the direction of the field that is absorbed. Only the main shares of the kinetic energy are given.", "The values leave out spin–orbit coupling.", "The remaining notes are on the crystal's structure and ground state.", "The gap in r²SCAN is typically 20 to 30% too narrow, by our tests."], "caution": "Some of these results are doubtful; see the notes after them.", "structure": {"cell": {"a": 13.006, "b": 3.904, "c": 9.479, "beta": 124.6}, "sites": [["Sr", "4i", 0.0933, 0, 0.3881], ["Sb", "4i", 0.3079, 0, 0.8576], ["O", "4i", 0.3151, 0, 0.6581], ["S", "2a", 0, 0, 0], ["S", "4i", 0.3661, 0, 0.2988]], "relaxed_in": "r²SCAN", "starting_structure": "a calculated one, made by putting other elements into a structure from the Materials Project or the Crystallography Open Database and relaxing it with the learned potential PET-OMat"}, "values": {"infrared_active_lines": 12, "strongest_line_cm-1": null, "as_calculated_for_the_unstable_structure": {"strongest_line_cm-1": null, "its_intensity_km_per_mol": null, "total_intensity_km_per_mol": 7599, "highest_polar_longitudinal_frequency_cm-1": 661, "lines": [{"frequency_cm-1": -75, "symmetry": "Au (∥ b)", "relative_intensity": 100, "raman_active": false, "kinetic_energy": "S 54%, Sb 42%", "motion": "stretches Sb–S"}, {"frequency_cm-1": 51, "symmetry": "Bg", "relative_intensity": null, "raman_active": true, "kinetic_energy": "Sb 89%", "motion": "shifts SbO groups"}, {"frequency_cm-1": 80, "symmetry": "Bu (⊥ b)", "relative_intensity": 17, "raman_active": false, "kinetic_energy": "S 69%, Sr 25%"}, {"frequency_cm-1": 85, "symmetry": "Ag", "relative_intensity": null, "raman_active": true, "kinetic_energy": "Sb 46%, Sr 45%"}, {"frequency_cm-1": 102, "symmetry": "Bg", "relative_intensity": null, "raman_active": true, "kinetic_energy": "Sr 77%"}, {"frequency_cm-1": 106, "symmetry": "Au (∥ b)", "relative_intensity": 16, "raman_active": false, "kinetic_energy": "Sr 59%, S 27%"}, {"frequency_cm-1": 108, "symmetry": "Ag", "relative_intensity": null, "raman_active": true, "kinetic_energy": "Sb 53%, Sr 22%, S 21%"}, {"frequency_cm-1": 131, "symmetry": "Bu (⊥ b)", "relative_intensity": 9, "raman_active": false, "kinetic_energy": "Sr 54%, Sb 31%"}, {"frequency_cm-1": 137, "symmetry": "Ag", "relative_intensity": null, "raman_active": true, "kinetic_energy": "S 46%, Sr 40%"}, {"frequency_cm-1": 143, "symmetry": "Bg", "relative_intensity": null, "raman_active": true, "kinetic_energy": "S 89%", "motion": "stretches Sb–S"}, {"frequency_cm-1": 144, "symmetry": "Ag", "relative_intensity": null, "raman_active": true, "kinetic_energy": "Sb 33%, S 32%, Sr 30%"}, {"frequency_cm-1": 156, "symmetry": "Bu (⊥ b)", "relative_intensity": 17, "raman_active": false, "kinetic_energy": "S 53%, Sr 31%"}, {"frequency_cm-1": 166, "symmetry": "Bu (⊥ b)", "relative_intensity": 15, "raman_active": false, "kinetic_energy": "S 75%, Sb 17%", "motion": "stretches Sb–S"}, {"frequency_cm-1": 177, "symmetry": "Ag", "relative_intensity": null, "raman_active": true, "kinetic_energy": "Sr 60%, Sb 29%"}, {"frequency_cm-1": 194, "symmetry": "Bu (⊥ b)", "relative_intensity": 18, "raman_active": false, "kinetic_energy": "S 42%, Sb 41%", "motion": "stretches Sb–S"}, {"frequency_cm-1": 211, "symmetry": "Au (∥ b)", "relative_intensity": 0, "raman_active": false, "kinetic_energy": "S 100%", "motion": "stretches Sb–S"}, {"frequency_cm-1": 245, "symmetry": "Bu (⊥ b)", "relative_intensity": 0, "raman_active": false, "kinetic_energy": "S 98%", "motion": "stretches Sb–S"}, {"frequency_cm-1": 263, "symmetry": "Ag", "relative_intensity": null, "raman_active": true, "kinetic_energy": "S 85%", "motion": "stretches Sb–S"}, {"frequency_cm-1": 326, "symmetry": "Ag", "relative_intensity": null, "raman_active": true, "kinetic_energy": "O 92%", "motion": "turns SbO groups"}, {"frequency_cm-1": 335, "symmetry": "Au (∥ b)", "relative_intensity": 15, "raman_active": false, "kinetic_energy": "O 92%", "motion": "turns SbO groups"}, {"frequency_cm-1": 335, "symmetry": "Bu (⊥ b)", "relative_intensity": 9, "raman_active": false, "kinetic_energy": "O 82%", "motion": "turns SbO groups"}, {"frequency_cm-1": 349, "symmetry": "Bg", "relative_intensity": null, "raman_active": true, "kinetic_energy": "O 96%", "motion": "turns SbO groups"}, {"frequency_cm-1": 606, "symmetry": "Bu (⊥ b)", "relative_intensity": 37, "raman_active": false, "kinetic_energy": "O 90%", "motion": "stretches Sb–O"}, {"frequency_cm-1": 647, "symmetry": "Ag", "relative_intensity": null, "raman_active": true, "kinetic_energy": "O 91%", "motion": "stretches Sb–O"}]}}, "ground_state": {"method": "r²SCAN", "program": "dft", "energy_above_hull_meV_per_atom": 5, "magnetic_order": "none"}, "notes_on_the_results": {"notes": ["The mode at 75i cm⁻¹ would give the strongest line if its frequency were real. No line or strength counts as a value, since the structure is unstable.", "The Born charges, as means over directions and each element's atoms, are 2.85 for Sr, 4.53 for Sb, −2.34 for O and −3.35 for S. A line's dipole needn't follow from the mean Born charges, since their principal values run from 2.15 to 7.12 for Sb, from −2.98 to −1.80 for O and from −5.12 to −1.22 for S.", "An imaginary frequency means that in r²SCAN the crystal would distort along that vibration. Moving the atoms along the vibration at 75i cm⁻¹ would lower the space group to C2."]}, "run_times": {"this_property": ["r²SCAN DFPT Γ-point phonons, permittivity and Born charges with their ground state (9 atoms, 120 k-points, further k-points of its own for the field's response): 53 s on 16 vCPUs (AMD EPYC)."]}}